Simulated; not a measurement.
{"property": "formation energy and charge levels of a defect in a 2D semiconductor or insulator", "host": "monolayer InSe (GaSe type)", "formula": "InSe", "defect": "an adatom of C", "symbol": "C_ad", "series": ["Adatoms on monolayer InSe, with what is put in changing", "Monolayers with C as an adatom, with the host changing"], "method": "Plane-wave PAW DFT in our DFT code, on a free-standing monolayer that repeats only in its plane, with no symmetry and no vibrations. r²SCAN+rVV10 made 122 rough relaxations in a cell of 36 sites at one k-point, from different sites, remade bonds, random moves and net spins, and from the lowest neutral shapes among 120 relaxations in the learned potential PET-MAD and in another. r²SCAN+rVV10 relaxed the lowest few at each charge in the main cell of 144 sites at Γ, and HSE06, which has no dispersion here, relaxed the lowest few of those, and each charge's shape at the next. r²SCAN+rVV10 also tried HSE06's lowest. rev-vdW-DF2 relaxed only r²SCAN+rVV10's lowest, or failing that HSE06's. Each of these three functionals has its own lattice, which is held. Forces were brought under 0.025 eV/Å. The charges from −2 to +2 were tried. The screened hybrid is a single point on HSE06's structure. It is r²SCAN with a share of exact exchange that follows the sheet's calculated screening, from 14% at short range to 100% at long range. Spin–orbit coupling is only in the values that name it, which are single points with any moment along the normal. Each listed charge's lowest state in the main cell was tested by our DFT code's search for lower electronic states. A charged cell is corrected to a lone defect by our own form of the dielectric-slab correction (after Komsa and others, Phys. Rev. X 4, 031044), with r²SCAN+rVV10's static polarisabilities and the far atoms' potentials.", "lab_check_and_known_error": "This kind missed its lab check for levels, sites and ionisation energies, and passed it for the type of doping. The levels were measured by tunnelling in Mo and W dichalcogenides on substrates, while these sheets are free, and are themselves uncertain by 0.1 to 0.35 eV. With spin–orbit shifts added, HSE06's one-electron levels missed 21 measured depths by 0.30 eV on average (14% of the gap, against a mark of 10%), mostly by being shallower, and ordered 87% of clearly different pairs rightly. Its charge transition levels missed 12 by 0.29 eV (15%), the screened hybrid's by 0.27 (14%), and both ordered only 55% rightly. HSE06 had the measured type of doping in 24 of 26 cases, and the site, shape or spin in 10 of 14, some of them measured on thicker crystals, and two hosts' ionisation energies missed by 3% on average. Before doubtful measurements were set aside those were 25 of 29, 10 of 15 and, for three hosts, 6%. No formation energy was checked against a measurement. In r²SCAN+rVV10, and mostly in Mo and W dichalcogenides, a cell about twice as large moved formation energies and levels by 0.02 eV on average (under 1% of the mean energy or gap), though a shallow carrier's can move by 0.2. In that functional VASP repeated 49 formation energies to 0.02 eV on average (0.7% of their mean size), and 99 levels to under 0.01 eV (0.3% of the gap). In 59 cases from across this kind, a search with three times the starts found an HSE06 state that was over 0.1 eV lower (4% of a typical gap) at 10 of 195 charges, by up to 0.85 eV, though at none in a Mo or W dichalcogenide.", "definitions": "A defect counts as named while its guests stay near their sites and no other atom leaves its own by most of a bond. Other defects of the same atoms, such as swaps, weren't searched in full. Charge transition levels are thermodynamic, between the lowest shapes and spins found at each charge, and include the weakly screened energy of charging a sheet in vacuum. Of the band gaps, only the screened hybrid's and G₀W₀'s have that energy too, so a level just beyond another method's edge (a negative depth) can be inside a free sheet's gap. The screened hybrid's depths can be a few tenths of an eV too large, as its gap is mostly wider than G₀W₀'s and lacks spin–orbit coupling. A substrate or a dielectric would narrow the gap, and make donors and acceptors shallower. A carrier spreads over the cell if its mean weight on the outer half of the atoms is over 60% of that on all. A charge that is only such a carrier isn't counted, and a method that doesn't hold a charge has no value for its levels. A defect that is positive at mid-gap acts as a donor, and one that is negative as an acceptor, while a neutral one may still be a deep trap. There two charges are given where a level lies within 0.1 eV, and a neutral defect's spread carrier counts as given up. The screening length is 2π times the in-plane polarisability. One-electron levels are Kohn–Sham eigenvalues above that method's valence band, aligned by the far atoms with no charge correction. They're among the ten bands on either side of the last filled one, less those that spread over the cell. Without spin or spin–orbit coupling each holds two electrons. HSE06's solid reservoirs have r²SCAN+rVV10's cells, which are scaled to its own minimum unless they hold layers, chains or molecules. In a limit that is rich in one of the host's elements, the monolayer sets the other's, and no further compound is considered. A method in which the monolayer is unstable against its elements has no such limits. Heights count from the bent sheet, and nearest atoms are in Å from the defect's middle, with z along the normal. Moments are Hirshfeld's. A small v is a vacancy.", "notes": ["In HSE06 and r²SCAN+rVV10 neutral C_ad is metastable, since the same atoms are lower as another defect, which is described at the end. No barrier between them was calculated, and no other neutral value is of that form.", "In HSE06 the level to the charge -2 lies well inside the conduction band, and isn't listed."], "host_values": {"lattice_constants_Å": {"HSE06": [4.039], "r²SCAN+rVV10": [4.007], "rev-vdW-DF2": [4.049]}, "bonds_in_HSE06_Å": {"In–Se": [2.65], "In–In": [2.8]}, "band_gap_eV": {"HSE06": 2.27, "screened hybrid": 3.18, "r²SCAN+rVV10": 2.07, "rev-vdW-DF2": 1.46, "r²SCAN+rVV10 with spin–orbit coupling": 2.05, "G₀W₀ from r²SCAN, on HSE06's structure": 3.02}, "valence_band_from_the_vacuum_eV": {"HSE06": -6.43, "screened hybrid": -6.95, "r²SCAN+rVV10": -6.27, "rev-vdW-DF2": -6.16, "r²SCAN+rVV10 with spin–orbit coupling": -6.24}, "static_screening_length_in_r²SCAN+rVV10_Å": 40.1, "carriers_trapped_by_the_perfect_sheet": {"about": "In the same cells and methods, the sheet with no defect was searched for a pair of holes or of electrons that traps itself, from joined atoms and broken bonds, and in HSE06 for a single carrier, from a few distortions. A positive depth means that they are lower trapped than in the band, and a negative one that the state is metastable. No barrier to trapping was calculated, and none of this was checked against a measurement.", "states": [{"carriers": "a hole", "structure_in_HSE06": "No bond is made or broken. The largest moment is 0.09 μB, on Se.", "transition": "(+1/0)", "above_the_valence_band_eV": {"HSE06": -0.24, "screened hybrid": 0.2}}, {"carriers": "two holes", "structure_in_HSE06": "One In lies 1.09 Å outwards from a site of In, with 3 Se at 2.52 Å. One In lies 1.09 Å outwards from a site of In, with 3 Se at 2.52 Å. Those two sites are 2.80 Å apart, one above the other.", "transition": "(+2/0)", "above_the_valence_band_eV": {"HSE06": -0.41, "screened hybrid": -0.05, "r²SCAN+rVV10": -0.74}}]}, "formation_energy_eV_per_formula_unit": {"HSE06": -1.29, "r²SCAN+rVV10": -1.2, "rev-vdW-DF2": -0.89}}, "formation_energy_when_neutral_eV": {"caution": "Some of these results are doubtful; see the notes after them.", "from graphite": {"HSE06": 5.77, "r²SCAN+rVV10": 5.71, "rev-vdW-DF2": 5.17}, "notes_on_the_results": {"caution": ["In HSE06 the neutral adatom has moved one of the sheet's atoms 2.0 Å off its site, so this isn't a plain adatom's value. At the charge 0 the same atoms were 1.4 eV lower as another defect, in HSE06, which isn't counted."]}}, "energy_released_as_the_free_neutral_atom_joins_the_sheet_eV": {"HSE06": 1.91, "r²SCAN+rVV10": 2.0, "rev-vdW-DF2": 2.64}, "charge_with_the_Fermi_level_at_mid_gap": {"HSE06": "0", "screened hybrid": "0", "r²SCAN+rVV10": "0", "rev-vdW-DF2": "0"}, "charges_stable_within_the_gap": {"HSE06": [1, 0, -1], "screened hybrid": [1, 0, -1]}, "charge_transition_levels": [{"transition": "(+2/+1)", "caution": "Some of these results are doubtful; see the notes after them.", "from_the_vacuum_eV": {"HSE06": -7.11, "screened hybrid": -7.2, "r²SCAN+rVV10": -7.13, "rev-vdW-DF2": -7.1}, "above_the_valence_band_eV": {"HSE06": -0.67, "screened hybrid": -0.25, "r²SCAN+rVV10": -0.86, "rev-vdW-DF2": -0.94}, "below_the_conduction_band_eV": {"HSE06": 2.94, "screened hybrid": 3.43, "r²SCAN+rVV10": 2.93, "rev-vdW-DF2": 2.41}, "notes_on_the_results": {"caution": ["In HSE06 and the screened hybrid the perfect sheet's own level for trapped holes is deeper than this one or within 0.2 eV of it, so in this step the defect holds them little better, if at all. At the charge +2 the same atoms were 0.9 eV lower as another defect, in HSE06, which isn't counted. At the charge +1 the same atoms were 0.9 eV lower as another defect, in HSE06, which isn't counted."]}}, {"transition": "(+1/0)", "caution": "Some of these results are doubtful; see the notes after them.", "from_the_vacuum_eV": {"HSE06": -5.78, "screened hybrid": -5.84, "r²SCAN+rVV10": -5.79, "rev-vdW-DF2": -5.85}, "above_the_valence_band_eV": {"HSE06": 0.65, "screened hybrid": 1.11, "r²SCAN+rVV10": 0.48, "rev-vdW-DF2": 0.3}, "below_the_conduction_band_eV": {"HSE06": 1.61, "screened hybrid": 2.07, "r²SCAN+rVV10": 1.59, "rev-vdW-DF2": 1.16}, "notes_on_the_results": {"caution": ["In HSE06 the neutral adatom has moved one of the sheet's atoms 2.0 Å off its site, so this isn't a plain adatom's value. At the charge +1 the same atoms were 0.9 eV lower as another defect, in HSE06, which isn't counted. At the charge 0 the same atoms were 1.4 eV lower as another defect, in HSE06, which isn't counted."]}}, {"transition": "(0/-1)", "caution": "Some of these results are doubtful; see the notes after them.", "from_the_vacuum_eV": {"HSE06": -4.58, "screened hybrid": -4.72, "r²SCAN+rVV10": -4.6, "rev-vdW-DF2": -4.57, "r²SCAN+rVV10 with spin–orbit coupling": -4.6}, "above_the_valence_band_eV": {"HSE06": 1.85, "screened hybrid": 2.22, "r²SCAN+rVV10": 1.67, "rev-vdW-DF2": 1.58, "r²SCAN+rVV10 with spin–orbit coupling": 1.64}, "below_the_conduction_band_eV": {"HSE06": 0.42, "screened hybrid": 0.96, "r²SCAN+rVV10": 0.41, "rev-vdW-DF2": -0.12, "r²SCAN+rVV10 with spin–orbit coupling": 0.41}, "notes_on_the_results": {"caution": ["In HSE06 the neutral adatom has moved one of the sheet's atoms 2.0 Å off its site, so this isn't a plain adatom's value. At the charge 0 the same atoms were 1.4 eV lower as another defect, in HSE06, which isn't counted. At the charge -1 the same atoms were 1.6 eV lower as another defect, in HSE06, which isn't counted."]}}], "agreement_of_the_methods": "HSE06, r²SCAN+rVV10 and rev-vdW-DF2 agree on the sign of the formation energy from the elements, and span 0.60 eV, or 10% of the largest. HSE06, screened hybrid, r²SCAN+rVV10 and rev-vdW-DF2 agree on its charge at mid-gap. From the vacuum, the 4 functionals' (+2/+1) levels span 0.10 eV, or 4% of HSE06's gap. From the vacuum, the 4 functionals' (+1/0) levels span 0.07 eV, or 3% of HSE06's gap. From the vacuum, the 4 functionals' (0/-1) levels span 0.15 eV, or 7% of HSE06's gap.", "states": [{"charge": 2, "method": "HSE06", "net_spin_μB": 0, "structure": "One C lies 0.71 Å beyond the sheet's outer plane of atoms, bridging two atoms, with 2 Se at 1.91 Å. Of the host's atoms, these have drawn apart: In–Se from 2.65 to 3.41 Å and In–Se from 2.65 to 3.42 Å.", "Bader_charges_e": ["C -0.36"], "one_electron_levels_in_the_gap_eV": {"HSE06": ["1.72: empty, 43% on C, 32% on Se, 25% on In", "1.92: empty, 55% on In, 34% on Se, 11% on C", "2.07: empty, 64% on In, 31% on Se"], "r²SCAN+rVV10 with spin–orbit coupling": ["1.06 (×2): empty", "1.49 (×2): empty", "1.73 (×2): empty"]}, "charge_correction_eV": 2.67, "nearest_atoms": ["C 0.00 0.00 3.31", "Se -0.09 -1.80 2.68", "Se 1.51 0.98 2.68", "Se -2.43 1.40 2.67", "In -2.44 -0.90 1.40", "In -0.44 2.57 1.40", "In 2.05 -1.18 1.10"], "next_states_found": [{"higher_by_eV": {"HSE06": 0.07}, "net_spin_μB": 0, "structure": "One C lies 0.73 Å beyond the sheet's outer plane of atoms, bridging two atoms, with 2 Se at 1.88 Å and 1 In at 2.49 Å. Of the host's atoms, these have drawn apart: In–Se from 2.65 to 3.26 Å and In–Se from 2.65 to 3.36 Å."}]}, {"charge": 1, "method": "HSE06", "net_spin_μB": 1, "structure": "One Se lies 1.01 Å outwards and 1.37 Å sideways from a site of Se, with 1 C at 1.80 Å and 1 In at 2.85 Å. From it, that site's other neighbours are 2 In at 3.38 and 4.33 Å. One C lies 2.59 Å from the sheet's middle plane, bridging two atoms, with 2 Se at 1.80 and 1.88 Å and 1 In at 2.20 Å. Of the host's atoms, these have drawn together: In–In from 4.04 to 3.21 Å. Of the host's atoms, these have drawn apart: In–Se from 2.65 to 3.67 Å.", "largest_moments_μB": ["In 0.24", "In 0.19", "In 0.11", "Se 0.07", "In 0.06", "Se 0.06", "Se 0.05"], "Bader_charges_e": ["Se +0.09", "C -0.79"], "one_electron_levels_in_the_gap_eV": {"HSE06": ["0.52: up, filled, 59% on In, 40% on Se", "1.72: up, empty, 45% on Se, 35% on C, 20% on In", "1.32: down, empty, 63% on In, 36% on Se", "1.72: down, empty, 45% on Se, 35% on C, 20% on In"]}, "charge_correction_eV": 0.69, "nearest_atoms": ["Se -0.46 0.30 3.63", "C -0.34 -1.15 2.57", "Se -1.44 -2.61 3.01", "In 1.26 -1.06 1.07", "In -1.28 1.97 1.48", "In 2.81 1.75 1.19", "Se -3.45 0.92 2.59", "In -3.45 -1.44 1.44", "Se 2.88 -2.57 2.52", "Se 2.77 4.09 2.52", "In -1.16 -4.90 1.43", "Se -1.23 4.31 2.68", "Se 4.87 0.81 2.54"], "next_states_found": [{"higher_by_eV": {"HSE06": 0.59}, "net_spin_μB": 1, "structure": "One C lies 1.11 Å beyond the sheet's outer plane of atoms, bridging two atoms, with 2 Se at 2.10 Å."}]}, {"charge": 0, "method": "HSE06", "net_spin_μB": 0, "structure": "One Se lies 1.14 Å beyond the sheet's outer plane of atoms, with 1 C at 1.80 Å and 1 In at 2.87 Å. One C lies 0.04 Å beyond the sheet's outer plane of atoms, bridging two atoms, with 2 Se at 1.80 and 1.89 Å and 1 In at 2.21 Å. A site of Se is empty, and around it In–In is 2.91, 3.75 and 3.96 Å, against 4.04 Å in the perfect sheet. Of the host's atoms, these have drawn together: In–In from 4.04 to 2.91 Å. Of the host's atoms, these have drawn apart: In–Se from 2.65 to 3.72 Å.", "Bader_charges_e": ["Se +0.09", "C -0.77"], "one_electron_levels_in_the_gap_eV": {"HSE06": ["0.05: filled, 65% on Se, 34% on In", "0.70: filled, 59% on In, 40% on Se", "1.95: empty, 46% on Se, 31% on C, 23% on In"], "r²SCAN+rVV10 with spin–orbit coupling": ["0.05 (×2): filled", "0.66 (×2): filled", "1.50 (×2): empty", "2.03 (×2): empty"]}, "nearest_atoms": ["Se -0.59 0.27 3.83", "C -0.30 -1.12 2.72", "Se -1.39 -2.64 3.04", "In 1.36 -0.84 1.28", "In 2.80 1.68 1.30", "In -1.14 1.94 1.57", "Se -3.40 0.91 2.60", "In -3.35 -1.46 1.46", "Se 2.99 -2.56 2.57", "Se 2.85 4.08 2.57", "Se -1.14 4.32 2.70", "In -1.06 -4.87 1.43"]}, {"charge": -1, "method": "HSE06", "net_spin_μB": 1, "structure": "One Se lies 1.09 Å outwards and 1.27 Å sideways from a site of Se, with 1 C at 1.89 Å and 1 In at 2.64 Å. From it, that site's other neighbours are 2 In at 3.35 and 4.19 Å. One C lies 2.58 Å from the sheet's middle plane, in a hollow, with 2 Se at 1.89 and 1.91 Å and 1 In at 2.15 Å. Of the host's atoms, these have drawn together: In–In from 4.04 to 2.90 Å. Of the host's atoms, these have drawn apart: In–Se from 2.65 to 3.70 Å. The sheet bends by 0.2 Å across the cell.", "largest_moments_μB": ["C 0.53", "Se 0.14", "Se 0.08"], "Bader_charges_e": ["Se -0.17", "C -0.82"], "one_electron_levels_in_the_gap_eV": {"HSE06": ["0.06: up, filled, 65% on Se, 34% on In", "0.22: up, filled, 58% on Se, 33% on In, 9% on C", "0.97: up, filled, 58% on In, 40% on Se", "1.14: up, filled, 52% on Se, 34% on C, 15% on In", "0.07: down, filled, 66% on Se, 34% on In", "0.34: down, filled, 58% on Se, 30% on In, 12% on C", "0.99: down, filled, 56% on In, 43% on Se"], "r²SCAN+rVV10 with spin–orbit coupling": ["0.07 (×2): filled", "0.26: filled", "0.39: filled", "0.95 (×2): filled", "1.24: filled"]}, "charge_correction_eV": 0.68, "nearest_atoms": ["Se -0.08 -0.53 3.85", "C 1.15 0.28 2.68", "Se 3.00 -0.02 3.08", "In 0.20 1.61 1.30", "In -0.93 -2.02 1.83", "In -2.70 1.56 1.33", "In 3.04 -2.23 1.57", "Se 1.08 -3.55 2.71", "Se 0.81 3.89 2.61", "Se -4.82 0.36 2.59", "In 4.77 1.36 1.52", "Se -3.09 -3.28 2.77"]}], "lowest_neutral_shapes_of_the_search": [{"method": "r²SCAN+rVV10, roughly, in the small cell", "above_the_lowest_eV": 0.0, "net_spin_μB": 0, "structure": "One C lies 0.28 Å beyond the sheet's outer plane of atoms, with 1 Se at 1.82 Å and 1 In at 2.19 Å. Of the host's atoms, these have drawn apart: In–Se from 2.64 to 3.50 Å."}, {"method": "r²SCAN+rVV10, roughly, in the small cell", "above_the_lowest_eV": 0.15, "net_spin_μB": 0, "structure": "One Se lies 1.20 Å beyond the sheet's outer plane of atoms, with 1 C at 1.81 Å and 1 In at 2.87 Å. One C lies 0.04 Å beyond the sheet's outer plane of atoms, bridging two atoms, with 2 Se at 1.81 and 1.91 Å and 1 In at 2.20 Å. A site of Se is empty, and around it In–In is 2.93, 3.61 and 3.68 Å, against 4.01 Å in the perfect sheet. Of the host's atoms, these have drawn together: In–In from 4.01 to 2.93 Å. Of the host's atoms, these have drawn apart: In–Se from 2.64 to 3.71 Å."}, {"method": "r²SCAN+rVV10, roughly, in the small cell", "above_the_lowest_eV": 0.19, "net_spin_μB": 0, "structure": "One C lies 0.83 Å beyond the sheet's outer plane of atoms, with 1 Se at 1.78 Å and 1 In at 2.19 Å. Of the host's atoms, these have drawn apart: In–Se from 2.64 to 3.43 Å."}, {"method": "r²SCAN+rVV10, roughly, in the small cell", "above_the_lowest_eV": 0.28, "net_spin_μB": 0, "structure": "One Se lies 0.65 Å outwards and 1.17 Å sideways from a site of Se, with 1 C at 1.82 Å and 2 In at 2.91 and 3.01 Å. From it, that site's other neighbours are 1 In at 3.43 Å. One C lies 2.63 Å from the sheet's middle plane, bridging two atoms, with 2 Se at 1.82 and 1.87 Å and 1 In at 2.13 Å. Of the host's atoms, these have drawn together: In–In from 4.01 to 3.15 Å. Of the host's atoms, these have drawn apart: In–Se from 2.64 to 3.71 Å."}], "the_same_neutral_atoms_as_another_defect": {"lower_by_eV": {"HSE06": 1.45, "r²SCAN+rVV10": 1.57}, "method": "HSE06", "net_spin_μB": 2, "structure": "One Se lies 1.35 Å outwards from a site of Se, with 1 C at 1.80 Å. From it, that site's other neighbours are 3 In at 3.39 Å. One C lies 0.45 Å inwards from a site of Se, with 1 Se at 1.80 Å and 3 In at 2.31 Å."}, "run_times": ["r²SCAN+rVV10 single point in our DFT code (36 atoms): 12 s on 4 vCPUs (AMD EPYC).", "r²SCAN+rVV10 rough relaxations of the search, up to eight in turn, in our DFT code, 24 runs (37 atoms): 60 to 2,199 s each on 4 vCPUs (AMD EPYC, Intel Xeon).", "relaxations with a learned potential, and not DFT (37 atoms): 9 s on one shared H100.", "relaxations with the learned potential PET-MAD, and not DFT (37 atoms): 162 s on 16 vCPUs (AMD EPYC).", "r²SCAN+rVV10 single point in our DFT code, 7 runs (144 to 145 atoms): 68 to 250 s each on 16 vCPUs (AMD EPYC, Intel Xeon).", "r²SCAN+rVV10 relaxation in our DFT code, 15 runs (145 atoms): 125 to 1,045 s each on 16 vCPUs (AMD EPYC, Intel Xeon).", "HSE06 single point in our DFT code (144 atoms): 15 s on one H200.", "HSE06 relaxation in our DFT code, 3 runs (145 atoms): 398 to 4,086 s each on 16 vCPUs (AMD EPYC, Intel Xeon).", "HSE06 relaxation in our DFT code, 16 runs (145 atoms): 16 to 67 s each on one H200.", "r²SCAN+rVV10 search for a lower electronic state in our DFT code, 5 runs (145 atoms): 328 to 1,040 s each on 16 vCPUs (AMD EPYC, Intel Xeon).", "HSE06 search for a lower electronic state in our DFT code, 5 runs (145 atoms): 44 to 61 s each on one H200.", "HSE06 relaxation in our DFT code (145 atoms): 29 s on one H100.", "HSE06 search for a lower electronic state in our DFT code, 3 runs (145 atoms): 1,411 to 10,887 s each on 32 vCPUs (AMD EPYC, Intel Xeon).", "r²SCAN+rVV10 search for a lower electronic state in our DFT code, in which at least one calculation stopped for want of memory, 2 runs (145 atoms): 434 to 670 s each on 16 vCPUs (AMD EPYC 9755, Intel Xeon).", "r²SCAN+rVV10 search for a lower electronic state in our DFT code (145 atoms): 660 s on 60 vCPUs (Intel Xeon).", "screened hybrid single point in our DFT code (144 atoms): 53 s on one H200.", "screened hybrid single point with a search for a lower electronic state in our DFT code (145 atoms): 2,404 s on 32 vCPUs (AMD EPYC).", "rev-vdW-DF2 single point in our DFT code (144 atoms): 48 s on 16 vCPUs (AMD EPYC).", "rev-vdW-DF2 relaxation with a search for a lower electronic state in our DFT code, 5 runs (145 atoms): 135 to 1,009 s each on 16 vCPUs (AMD EPYC, Intel Xeon).", "r²SCAN+rVV10 spin–orbit single point in our DFT code (144 atoms): 18 s on one H200.", "r²SCAN+rVV10 spin–orbit single point with a search for a lower electronic state in our DFT code (145 atoms): 434 s on 32 vCPUs (Intel Xeon).", "screened hybrid single point with a search for a lower electronic state in our DFT code, in which at least one calculation stopped for want of memory (145 atoms): 3,716 s on 16 vCPUs (Intel Xeon).", "screened hybrid single point with a search for a lower electronic state in our DFT code (145 atoms): 5,182 s on 60 vCPUs (Intel Xeon).", "r²SCAN+rVV10 spin–orbit single point with a search for a lower electronic state in our DFT code, in which at least one calculation stopped for want of memory (145 atoms): 1,681 s on 32 vCPUs (AMD EPYC).", "r²SCAN+rVV10 spin–orbit single point with a search for a lower electronic state in our DFT code, in which at least one calculation stopped for want of memory (145 atoms): 818 s on 60 vCPUs (Intel Xeon).", "screened hybrid single point with a search for a lower electronic state in our DFT code, 3 runs (145 atoms): 87 to 173 s each on one H200.", "r²SCAN+rVV10 spin–orbit single point with a search for a lower electronic state in our DFT code, 3 runs (145 atoms): 17 to 51 s each on one H200.", "r²SCAN+rVV10 search for a lower electronic state in our DFT code (145 atoms): 19 s on one H200."]}